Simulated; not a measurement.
{"formula": "Rh5BeGa4", "space_group": "P4/mmm", "property": "electric field gradients and quadrupole couplings", "method": {"name": "r²SCAN", "program": "dft", "known_error": "In our tests on 74 crystals, 83 quadrupole couplings of various elements lay typically 10% from the measured ones, and within 25% four times in five, though small ones can be far off."}, "notes": ["The gradients are for atoms at rest. Vzz is the tensor's principal value of largest size. A coupling is the size of eQVzz/h, for the isotope's tabulated quadrupole moment Q (Stone, IAEA, INDC(NDS)-0833, 2021). A site's number counts its element's sites in the structure's order."], "caution": "Some of these results are doubtful; see the notes after them.", "values": {"sites": {"Rh1": {"Vzz_1e21_V_per_m2": 1.36, "asymmetry": 0.0}, "Rh2": {"Vzz_1e21_V_per_m2": 0.93, "asymmetry": 0.0}, "Rh3": {"Vzz_1e21_V_per_m2": -1.55, "asymmetry": 0.0}, "Be": {"Vzz_1e21_V_per_m2": 0.06, "asymmetry": 0.0, "isotope": "9Be", "quadrupole_coupling_size_MHz": 0.076, "highest_NQR_line_MHz": 0.038}, "Ga1": {"Vzz_1e21_V_per_m2": -0.05, "asymmetry": 0.0, "Vzz_axis": "along c", "isotope": "69Ga", "quadrupole_coupling_size_MHz": 0.22, "highest_NQR_line_MHz": 0.11}, "Ga2": {"Vzz_1e21_V_per_m2": -0.41, "asymmetry": 0.0, "Vzz_axis": "along c (towards a neighbouring Be)", "isotope": "69Ga", "quadrupole_coupling_size_MHz": 1.7, "highest_NQR_line_MHz": 0.85}}}, "structure": {"cell": {"a": 2.959, "c": 14.787}, "sites": [["Rh", "1a", 0, 0, 0], ["Rh", "2g", 0, 0, 0.2043], ["Rh", "2g", 0, 0, 0.4081], ["Be", "1d", 0.5, 0.5, 0.5], ["Ga", "2h", 0.5, 0.5, 0.1034], ["Ga", "2h", 0.5, 0.5, 0.3111]], "relaxed_in": "r²SCAN", "starting_structure": "a calculated one from the Open Quantum Materials Database"}, "ground_state": {"method": "r²SCAN", "program": "dft", "energy_above_hull_meV_per_atom": 11, "magnetic_order": "none"}, "notes_on_the_results": {"notes": ["By Löwdin's projections, Ga1's p orbital along the axis of Vzz holds 0.72 electrons, and the two across it 0.72 each on average; Ga2's p orbital along the axis of Vzz holds 0.72 electrons, and the two across it 0.71 each on average. These counts move charge from anions to cations, so they compare only between sites with like neighbours, and to about 0.03 electron. In our tests an imbalance of under 0.2 electron followed the gradient poorly.", "At Rh1, Rh2, Rh3 and Be, a coarser mesh of k-points may change the gradient by up to a quarter, or by 0.04 × 10²¹ V/m² where it is small."]}, "run_times": {"this_property": ["r²SCAN single point with electric field gradients (10 atoms, 3,136 k-points): 19 s on 16 vCPUs (Intel Xeon).", "r²SCAN single point with electric field gradients (10 atoms, 1,350 k-points): 29 s on 4 vCPUs (Intel Xeon).", "r²SCAN single point (10 atoms, 676 k-points): 23 s on 4 vCPUs (Intel Xeon).", "Together these used 8.5 vCPU-minutes."]}}